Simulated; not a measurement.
{"material": "amorphous W₅₉Y₄₁", "family": "amorphous metals", "design": {"base": "W", "second": "Y", "second_percent": 41, "third": null, "third_percent": 0, "fourth": null, "fourth_percent": 0}, "nominal_atomic_percent": {"W": 59.0, "Y": 41.0}, "method": "One cell of this glass, which learned potentials quenched from the melt and DFT then relaxed. One cell's values scatter about the glass's. So fast a quench leaves more disorder than a real glass has, and the composition may really crystallise or unmix. VASP then calculated the cells in r²SCAN at one k-point, without spin. A cell counts as relaxed if no force is over 0.15 eV/Å. For the moduli, our DFT code relaxed the atoms of this cell further, to a tolerance of 0.01 eV/Å, in r²SCAN at one k-point, at VASP's volume and with spin treated as in VASP. No atom moved by more than 0.11 Å. Our DFT code then relaxed the atoms again under each of six strains, at ±1%. A cell gives no moduli if an atom then moves by over 0.15 Å. One k-point is coarse for a metal, so a finer mesh could move the moduli either way. The moduli are Voigt's averages, an upper bound. Neighbours are counted within the mean of their solid-angle shells, and their means are over the atoms. The mean bond length averages each kind of bond's median. The formation energy is from the elements' crystals and molecules, whose runs had their own cutoff and k-meshes, with no correction.", "check_against_measurements": {"summary": "Against measurements on amorphous metals, this method's mean error, and its root-mean-square error in a change, were: density 3% high and 9% (31 cases); Young's modulus 9% low and 17% (58 cases, and 2 with no value). Over amorphous materials of all sorts, they were 1% high and 2% for 50 bond lengths, and 1% high and 13% for 53 coordination numbers. No formation energy or thermal conductivity was compared. Magnetisations were compared almost only for alloys rich in Fe, Co and Ni. The spins start parallel, so a dilute alloy can keep a moment here and really be no ferromagnet, as Co₄₅Y₅₅ did, with 0.12 T. Moduli for which DFT relaxed the atoms under strain, as here, weren't compared with measurements. In those that were, a learned potential proposed how the atoms shift, which relaxes them less fully, and so gives stiffer values. So this record's method is probably further below measured moduli, on average, than that comparison shows.", "properties": {"density": {"bar": "missed, with an error in a change of 9%, against a bar of 5.5% and 80% for predicting no change", "least_change_taken_as_resolved": "10%"}, "Young's modulus": {"bar": "unchecked", "least_change_taken_as_resolved": "22%"}}}, "caution": "Some of these results are doubtful; see the notes after them.", "atoms_in_the_cell": {"W": 58, "Y": 40}, "density_g_per_cm3": 10.733, "youngs_modulus_gpa": 66.934, "mean_coordination": 12.449, "mean_bond_length_angstrom": 3.158, "formation_energy_ev_per_atom": 0.42, "bulk_modulus_gpa": 88.059, "shear_modulus_gpa": 24.37, "failures": [], "structure_from_the_learned_potential": {"cubic_cell_side_angstrom": 13.049, "positions_angstrom": {"W": [[5.235, 6.991, 0.774], [11.399, 8.905, 10.703], [8.752, 8.266, 11.093], [8.908, 4.912, 4.56], [12.383, 4.237, 10.889], [5.409, 6.233, 7.386], [7.076, 2.946, 12.21], [2.109, 5.189, 10.984], [8.382, 7.845, 4.091], [12.497, 12.961, 12.941], [8.209, 6.405, 6.747], [0.279, 12.647, 8.887], [2.627, 5.932, 7.866], [5.761, 8.098, 3.181], [5.843, 2.702, 9.9], [2.945, 5.438, 0.528], [3.529, 4.518, 6.005], [6.946, 8.207, 8.671], [4.506, 3.083, 4.003], [7.835, 8.436, 1.067], [4.968, 5.331, 11.689], [10.574, 7.681, 0.111], [0.073, 6.565, 12.191], [7.056, 3.487, 3.417], [4.444, 5.467, 2.954], [9.777, 7.646, 8.607], [6.201, 8.318, 5.888], [11.782, 11.663, 10.849], [0.808, 1.736, 1.316], [3.837, 6.961, 5.081], [11.002, 4.977, 0.294], [4.203, 4.287, 9.097], [2.736, 11.939, 9.311], [0.687, 4.108, 0.333], [4.27, 11.784, 7.346], [7.186, 5.888, 2.416], [0.716, 10.151, 9.967], [12.521, 2.083, 8.275], [8.63, 3.357, 1.281], [1.219, 3.992, 8.885], [11.312, 1.506, 10.556], [3.156, 2.807, 1.85], [10.074, 10.389, 12.699], [11.61, 2.372, 0.094], [9.731, 6.239, 2.318], [10.19, 9.086, 2.38], [8.808, 9.184, 6.633], [6.486, 10.433, 7.297], [10.78, 0.09, 8.387], [7.546, 10.274, 12.19], [10.139, 10.449, 4.671], [10.537, 6.237, 10.822], [9.255, 11.972, 6.506], [4.465, 6.947, 9.685], [9.698, 3.549, 11.557], [5.604, 4.086, 1.012], [6.286, 5.801, 4.916], [6.131, 7.897, 11.505]], "Y": [[8.164, 11.36, 1.732], [3.744, 2.65, 12.053], [8.0, 5.79, 12.679], [1.672, 11.671, 6.428], [1.126, 7.646, 5.742], [10.904, 7.106, 5.39], [2.833, 8.149, 11.78], [11.292, 3.378, 3.029], [5.678, 0.079, 11.12], [2.166, 11.855, 12.058], [1.802, 1.758, 4.505], [11.214, 12.632, 2.356], [11.735, 10.107, 7.623], [8.496, 0.917, 3.942], [1.657, 4.8, 3.406], [2.697, 8.141, 2.254], [1.058, 1.697, 11.036], [5.136, 10.273, 10.094], [0.102, 6.992, 9.119], [7.178, 10.747, 4.452], [6.751, 0.191, 7.776], [7.459, 5.342, 9.63], [0.119, 4.219, 6.158], [9.868, 2.368, 6.315], [8.911, 10.888, 9.493], [2.186, 12.393, 2.257], [10.615, 4.601, 8.363], [5.868, 1.079, 1.547], [3.444, 8.923, 7.742], [6.52, 3.414, 6.766], [11.969, 0.039, 5.596], [12.96, 9.796, 0.239], [3.246, 1.669, 7.939], [12.915, 10.083, 3.791], [8.572, 1.88, 9.5], [5.05, 10.219, 0.903], [12.611, 6.779, 2.164], [9.218, 0.438, 12.502], [4.984, 0.336, 4.839], [3.915, 10.083, 4.653]]}}, "structure_relaxed_by_dft": {"cubic_cell_side_angstrom": 13.006, "positions_angstrom": {"W": [[5.195, 6.96, 0.767], [11.338, 8.884, 10.685], [8.687, 8.202, 11.055], [8.805, 4.782, 4.424], [12.405, 4.208, 10.908], [5.442, 6.256, 7.383], [7.074, 2.867, 12.186], [2.119, 5.202, 11.017], [8.329, 7.822, 4.021], [12.514, 12.923, 12.843], [8.168, 6.376, 6.703], [0.271, 12.608, 8.811], [2.675, 6.058, 7.969], [5.762, 8.1, 3.146], [5.775, 2.662, 9.948], [2.928, 5.371, 0.562], [3.497, 4.59, 6.068], [6.978, 8.215, 8.715], [4.415, 3.185, 4.069], [7.774, 8.395, 1.04], [4.894, 5.278, 11.62], [10.506, 7.613, 0.119], [0.02, 6.543, 12.158], [6.948, 3.312, 3.411], [4.418, 5.484, 2.969], [9.71, 7.619, 8.573], [6.136, 8.302, 5.898], [11.705, 11.599, 10.749], [0.926, 1.63, 1.211], [3.795, 6.994, 5.113], [10.954, 4.919, 0.326], [4.204, 4.305, 9.105], [2.779, 11.959, 9.242], [0.656, 4.043, 0.387], [4.275, 11.79, 7.216], [7.115, 5.801, 2.415], [0.765, 10.18, 9.838], [12.554, 2.063, 8.184], [8.589, 3.245, 1.314], [1.279, 4.101, 8.829], [11.39, 1.638, 10.503], [3.14, 2.826, 1.887], [9.956, 10.308, 12.613], [11.558, 2.304, 0.093], [9.661, 6.197, 2.309], [10.123, 9.066, 2.33], [8.778, 9.155, 6.583], [6.506, 10.405, 7.243], [10.701, 0.085, 8.43], [7.43, 10.253, 12.039], [10.16, 10.377, 4.625], [10.488, 6.181, 10.837], [9.226, 11.87, 6.48], [4.503, 6.992, 9.681], [9.675, 3.552, 11.507], [5.595, 4.068, 1.001], [6.263, 5.78, 4.887], [6.106, 7.865, 11.535]], "Y": [[8.123, 11.321, 1.647], [3.718, 2.579, 12.088], [7.949, 5.718, 12.668], [1.641, 11.608, 6.341], [1.054, 7.624, 5.754], [10.829, 7.002, 5.354], [2.754, 8.175, 11.72], [11.362, 3.304, 3.058], [5.714, 0.026, 11.27], [2.159, 11.862, 12.015], [1.744, 1.742, 4.499], [11.188, 12.577, 2.29], [11.694, 10.057, 7.56], [8.582, 0.888, 3.927], [1.639, 4.794, 3.451], [2.678, 8.112, 2.267], [1.131, 1.721, 10.909], [5.079, 10.264, 10.022], [0.05, 7.012, 9.092], [7.141, 10.731, 4.386], [6.767, 0.125, 7.912], [7.45, 5.31, 9.601], [0.106, 4.256, 6.176], [9.859, 2.404, 6.269], [8.912, 10.818, 9.443], [2.226, 12.313, 2.28], [10.651, 4.611, 8.375], [5.823, 1.032, 1.605], [3.394, 8.967, 7.704], [6.443, 3.37, 6.762], [11.908, 0.048, 5.624], [12.871, 9.751, 0.238], [3.136, 1.687, 7.851], [12.938, 10.023, 3.77], [8.592, 2.038, 9.398], [5.028, 10.207, 0.902], [12.563, 6.743, 2.172], [9.182, 0.339, 12.232], [5.096, 0.464, 4.874], [3.93, 10.107, 4.598]]}}, "notes_on_the_results": {"known_limit": "A later test found that the cells of amorphous W₅₉Y₄₁ have partly unmixed. On average, W is 74% of the atoms in a cell's richer half and 40% in the other, where a random mix would give about 67% and 51%. The means over the cells may therefore depend on their size, and needn't be a uniform film's."}, "run_times": ["tight r²SCAN relaxation in our DFT code, 6 runs (98 to 102 atoms): 35 to 83 s each on 16 vCPUs (AMD EPYC, Intel Xeon).", "r²SCAN relaxations in our DFT code at a strain of each sign, 22 runs (98 to 102 atoms): 63 to 295 s each on 16 vCPUs (AMD EPYC, Intel Xeon)."]}